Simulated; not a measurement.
{"formula": "YAgSn", "space_group": "P4/nmm", "property": "band gap", "method": {"name": "HSE06, without phonons or spin–orbit coupling", "program": "dft", "known_error": "In our tests HSE06 closed several narrow gaps, of up to 0.3 eV, and an optical one of 0.75 eV. A zero can also be false where the real crystal has a lower symmetry."}, "values": {"band_gap_eV": 0.0, "band_gap_with_spin_orbit_eV": null}, "structure": {"origin_choice": 2, "cell": {"a": 4.463, "c": 7.266}, "sites": [["Y", "2c", 0.25, 0.25, 0.3119], ["Ag", "2a", 0.75, 0.25, 0], ["Sn", "2c", 0.25, 0.25, 0.7438]], "relaxed_in": "r²SCAN", "starting_structure": "a calculated one from the Alexandria database"}, "ground_state": {"method": "r²SCAN", "program": "dft", "energy_above_hull_meV_per_atom": 39, "band_gap_eV": 0.0, "band_gap_with_spin_orbit_eV": 0.0, "magnetic_order": "none"}, "notes_on_the_results": {"notes": ["HSE06 with spin–orbit coupling wasn't run, since so plain a metal would have no gap with it either.", "The remaining notes are on the crystal's structure and ground state.", "The crystal lies 39 meV per atom above another structure of this formula, one from the Materials Project in space group P6_3mc."]}, "run_times": {"this_property": ["HSE06 single point with band energies (6 atoms, 108 k-points, bands at 4 k-points): 18 s on 16 vCPUs (Intel Xeon)."]}}